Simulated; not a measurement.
{"material": "Pnma Ni₂Ge(001) on Pm-3m TaIr₃(100)", "family": "joints between two conductors", "design": {"substrate": "TaIr3", "film": "Ni2Ge", "fit": 1}, "method": "One abrupt interface between two stoichiometric slabs in vacuum, at 0 K, with the film strained to the substrate. Indices are on the axes of each space group's standard setting. Each crystal was relaxed beforehand in r²SCAN+rVV10 in VASP. The learned potential PET-MAD ranked its faces and endings, and with D3 chose the arrangement, and but for magnetic metals and some other magnets set the film's thinning and inner displacements and each slab's far face, which DFT holds as they are. r²SCAN+rVV10 in our DFT code (PAW, 480 eV, dipole correction) relaxed up to 6 Å on each side of the interface, and the same atoms of each slab alone, for up to three pairs of endings. The values are those of the pair with the highest work of separation less the cost of its two cuts, which is the potential's less what the bare slabs gain in DFT.", "check_against_measurements": {"summary": "The works were compared with published values for 30 pairs. The 6 pairs of solid elements, whose values rest on estimated surface energies, were 0.27 J/m² off (root mean square), but the 24 of a metal on a carbide, nitride or boride, mostly measured as liquid drops and then raised by 28% (the median by which the solid metals' calculated surface energies exceed their liquids' measured surface tensions), were 1.3 J/m² too high on average, and their differences hardly beat predicting none (1.15 against 1.26 J/m²). The work functions of 41 faces, nearly all of elements, were 0.31 eV off, and 0.11 eV too low on average. Works between other compounds, and the distance, are unchecked. About a fifth of the library was added after this comparison: most of its magnets, ordered alloys and semimetals, every crystal of over 24 atoms, and those with Pr, Nd or a noble gas.", "properties": {"work of separation": {"bar": "missed, with an error in a change of 1.18 J/m², against a bar of 0.45 and 1.44 for predicting no change", "least_change_taken_as_resolved": "1.45 J/m²"}, "contact potential": {"bar": "missed, with an error in a change of 0.41 eV, against a bar of 0.30 and 0.82 for predicting no change", "least_change_taken_as_resolved": "0.45 eV"}}}, "warnings": ["Nothing tests how far the two crystals would react in time, or whether this interface could be grown. Other faces, endings or oxygen contents can give very different values."], "caution": "Some of these results are doubtful; see the notes after them.", "substrate": {"formula": "TaIr3", "space_group": "Pm-3m", "lattice_lengths_A": [3.886, 3.886, 3.886], "face": "(100)", "cells_in_the_ending": 1, "outer_planes_before_relaxing": "TaIr, Ir₂ at 1.9 Å", "on_the_relaxed_bare_face": "each element's outermost atom lies at a depth of 0.0 Å for Ta and 0.0 Å for Ir", "bare_work_function_eV": 5.1}, "film": {"formula": "Ni2Ge", "space_group": "Pnma", "lattice_lengths_A": [5.055, 3.787, 7.165], "face": "(001)", "cells_in_the_ending": 1, "outer_planes_before_relaxing": "Ni, Ni at 0.6 Å, Ge at 1.3 Å, Ni at 1.7 Å", "on_the_relaxed_bare_face": "each element's outermost atom lies at a depth of 0.0 Å for Ni and 0.6 Å for Ge", "note": "The lattice lengths are the unstrained crystal's, and the bare levels the strained film's.", "bare_work_function_eV": 4.84}, "fit": "3 cells of Ni₂Ge(001) on 4 of TaIr₃(100), with [010] along [010], in 60.4 Å² and 120 atoms; the film is strained by +2.6% and +2.5% in the plane and −2.0% along its normal", "values": {"work_of_separation_J_per_m2": 4.8, "shortest_distance_across_A": 2.32, "contact_potential_eV": -0.26}, "standard_errors": {}, "definitions": {"work_of_separation_J_per_m2": "The energy to part the interface into two relaxed slabs, with the film still strained.", "shortest_distance_across_A": "The shortest distance between an atom of the substrate and one of the film.", "contact_potential_eV": "The film's work function less the substrate's, on the bare faces that join."}, "search": ["the learned potential PET-MAD, with D3's dispersion, relaxed 48 placings of 6 pairs of endings, and has a work of separation of 5.05 J/m² for this one", "TaIr₃ ends, before relaxing and in one cell of its face, in TaIr, Ir₂ at 1.9 Å", "Ni₂Ge ends, before relaxing and in one cell of its face, in Ni, Ni at 0.6 Å, Ge at 1.3 Å, Ni at 1.7 Å"], "other_endings": ["in the same DFT with Ni₂Ge ending in Ni, Ge at 0.4 Å, Ni at 1.1 Å, Ni at 1.7 Å, which ranks 0.21 J/m² behind: contact potential −0.45 eV and work of separation 4.62 J/m², with a bare work function of 4.65 eV for Ni₂Ge and Ge–Ir nearest across (its joined cell's furthest atom, of Ni, moved 1.60 Å; less sure, for a rearranged joined cell)", "in the same DFT with TaIr₃ ending in Ir₂, TaIr at 1.9 Å, which ranks 0.32 J/m² behind: contact potential −0.19 eV and work of separation 4.45 J/m², with a bare work function of 5.02 eV for TaIr₃ and Ni–Ir nearest across (its joined cell's furthest atom, of Ni, moved 1.16 Å)"], "bonding": "shortest distance across 2.32 Å (Ni–Ta, the film's atom first); contacts within 1.17 times their covalent radii and 0.7 Å of both atoms' shortest: Ni–Ta 18.2 per nm² at 2.32–2.91 Å, Ni–Ir 19.9 per nm² at 2.62–2.76 Å, Ge–Ir 6.6 per nm² at 2.66–2.86 Å, Ge–Ta 3.3 per nm² at 3.00 Å", "structure": {"cell_A": [[3.886, 0.0, 0.0], [0.0, 15.544, 0.0], [0.0, 0.0, 38.4]], "symbols": "Ir Ir Ta Ir Ir Ir Ta Ir Ir Ir Ta Ir Ir Ir Ta Ir Ir Ir Ta Ir Ir Ir Ta Ir Ir Ir Ta Ir Ir Ir Ta Ir Ir Ir Ta Ir Ir Ir Ta Ir Ir Ir Ta Ir Ir Ir Ta Ir Ge Ni Ni Ge Ni Ni Ge Ni Ni Ge Ni Ni Ge Ni Ni Ge Ni Ni Ge Ni Ni Ge Ni Ni Ge Ni Ni Ge Ni Ni Ge Ni Ni Ge Ni Ni Ge Ni Ni Ge Ni Ni Ge Ni Ni Ge Ni Ni Ge Ni Ni Ge Ni Ni Ge Ni Ni Ge Ni Ni Ge Ni Ni Ge Ni Ni Ge Ni Ni Ge Ni Ni", "substrate_atoms": 48, "positions_from_the_learned_potential_A": [[0.0, 1.94, 7.04], [1.95, 15.54, 7.04], [0.0, 0.0, 8.83], [1.94, 1.94, 8.87], [0.0, 1.94, 10.84], [1.94, 15.54, 10.84], [3.89, 0.02, 12.73], [1.94, 1.96, 12.79], [3.89, 1.96, 14.75], [1.94, 0.01, 14.69], [3.89, 15.53, 16.57], [1.94, 1.92, 16.71], [0.0, 5.83, 7.04], [1.95, 3.88, 7.04], [0.0, 3.89, 8.83], [1.94, 5.83, 8.87], [0.0, 5.83, 10.84], [1.94, 3.89, 10.84], [3.89, 3.88, 12.76], [1.94, 5.81, 12.79], [3.89, 5.79, 14.73], [1.94, 3.89, 14.82], [3.88, 3.9, 16.78], [1.94, 5.85, 16.73], [0.0, 9.72, 7.04], [1.95, 7.77, 7.04], [0.0, 7.77, 8.83], [1.94, 9.71, 8.87], [0.0, 9.71, 10.84], [1.94, 7.77, 10.84], [0.0, 7.76, 12.72], [1.94, 9.72, 12.78], [3.88, 9.73, 14.72], [1.94, 7.77, 14.7], [3.89, 7.76, 16.48], [1.94, 9.7, 16.74], [0.0, 13.6, 7.04], [1.95, 11.66, 7.04], [0.0, 11.66, 8.83], [1.94, 13.6, 8.87], [0.0, 13.6, 10.84], [1.94, 11.66, 10.84], [0.0, 11.66, 12.72], [1.94, 13.6, 12.77], [3.89, 13.59, 14.7], [1.94, 11.65, 14.76], [3.89, 11.68, 16.59], [1.94, 13.62, 16.67], [1.94, 5.65, 31.36], [1.94, 3.23, 30.91], [3.88, 4.89, 30.23], [3.88, 2.49, 29.93], [1.94, 6.5, 29.1], [1.94, 3.94, 28.53], [3.88, 5.26, 27.91], [3.88, 2.44, 27.56], [1.94, 5.84, 26.68], [1.94, 2.98, 26.32], [3.88, 4.33, 25.68], [3.88, 1.74, 25.04], [1.94, 5.58, 24.39], [1.94, 3.25, 24.01], [3.88, 5.0, 23.2], [3.88, 2.67, 22.87], [1.94, 6.48, 22.1], [1.95, 3.86, 21.53], [0.0, 5.45, 20.93], [3.88, 2.0, 20.76], [1.94, 5.31, 19.42], [1.94, 2.59, 19.31], [0.0, 3.89, 19.28], [0.0, 1.58, 18.42], [1.94, 0.47, 31.36], [1.94, 13.59, 30.91], [3.88, 15.25, 30.23], [3.88, 12.85, 29.93], [1.94, 1.32, 29.1], [1.94, 14.31, 28.53], [3.88, 0.08, 27.91], [3.88, 12.8, 27.56], [1.94, 0.66, 26.68], [1.94, 13.35, 26.32], [3.88, 14.69, 25.68], [3.88, 12.1, 25.04], [1.94, 0.39, 24.39], [1.94, 13.61, 24.01], [3.88, 15.41, 22.98], [3.88, 13.0, 22.91], [1.94, 1.25, 22.14], [1.93, 14.32, 21.49], [3.87, 15.31, 20.43], [3.87, 12.89, 20.71], [1.95, 15.51, 18.58], [1.94, 12.75, 19.18], [3.88, 13.88, 18.44], [0.0, 11.42, 18.9], [1.94, 10.83, 31.36], [1.94, 8.41, 30.91], [3.88, 10.07, 30.23], [3.88, 7.67, 29.93], [1.94, 11.68, 29.1], [1.94, 9.13, 28.53], [3.88, 10.44, 27.91], [3.88, 7.62, 27.56], [1.94, 11.03, 26.68], [1.94, 8.17, 26.32], [3.88, 9.51, 25.68], [3.88, 6.92, 25.04], [1.94, 10.76, 24.39], [1.94, 8.43, 24.01], [3.88, 10.25, 23.21], [3.88, 7.85, 22.82], [1.94, 11.64, 22.01], [1.92, 9.06, 21.7], [3.87, 10.23, 20.9], [3.83, 7.75, 20.5], [1.94, 10.14, 19.45], [1.94, 7.71, 18.77], [3.88, 9.11, 18.46], [0.0, 6.25, 18.44]], "relaxed_positions_A": [[0.0, 1.94, 7.04], [1.95, 15.54, 7.04], [0.0, 0.0, 8.83], [1.94, 1.94, 8.87], [0.0, 1.94, 10.84], [1.94, 15.54, 10.84], [3.89, 0.02, 12.74], [1.94, 1.96, 12.79], [3.89, 1.97, 14.74], [1.94, 0.01, 14.68], [3.89, 15.53, 16.56], [1.94, 1.9, 16.71], [0.0, 5.83, 7.04], [1.95, 3.88, 7.04], [0.0, 3.89, 8.83], [1.94, 5.83, 8.87], [0.0, 5.83, 10.84], [1.94, 3.89, 10.84], [3.89, 3.88, 12.77], [1.94, 5.81, 12.79], [3.89, 5.79, 14.74], [1.94, 3.88, 14.82], [3.89, 3.9, 16.76], [1.94, 5.83, 16.72], [0.0, 9.72, 7.04], [1.95, 7.77, 7.04], [0.0, 7.77, 8.83], [1.94, 9.71, 8.87], [0.0, 9.71, 10.84], [1.94, 7.77, 10.84], [-0.0, 7.76, 12.74], [1.94, 9.71, 12.78], [3.89, 9.73, 14.73], [1.94, 7.77, 14.71], [3.88, 7.76, 16.49], [1.94, 9.71, 16.76], [0.0, 13.6, 7.04], [1.95, 11.66, 7.04], [0.0, 11.66, 8.83], [1.94, 13.6, 8.87], [0.0, 13.6, 10.84], [1.94, 11.66, 10.84], [-0.0, 11.66, 12.73], [1.94, 13.6, 12.76], [3.89, 13.61, 14.68], [1.94, 11.65, 14.75], [3.88, 11.7, 16.54], [1.94, 13.63, 16.64], [1.94, 5.67, 31.38], [1.94, 3.25, 30.93], [3.88, 4.91, 30.26], [3.88, 2.51, 29.95], [1.94, 6.52, 29.12], [1.94, 3.97, 28.55], [3.88, 5.28, 27.93], [3.88, 2.46, 27.58], [1.94, 5.87, 26.7], [1.94, 3.01, 26.35], [3.88, 4.35, 25.7], [3.88, 1.76, 25.06], [1.94, 5.6, 24.41], [1.94, 3.27, 24.04], [3.89, 5.02, 23.2], [3.88, 2.68, 22.88], [1.93, 6.48, 22.14], [1.95, 3.89, 21.51], [0.0, 5.45, 20.91], [3.89, 1.95, 20.79], [1.95, 5.2, 19.32], [1.95, 2.53, 19.35], [0.01, 3.84, 19.32], [0.0, 1.56, 18.44], [1.94, 0.49, 31.38], [1.94, 13.61, 30.93], [3.88, 15.28, 30.26], [3.88, 12.87, 29.95], [1.94, 1.34, 29.12], [1.94, 14.33, 28.55], [3.88, 0.1, 27.93], [3.88, 12.82, 27.58], [1.94, 0.68, 26.7], [1.94, 13.37, 26.35], [3.88, 14.71, 25.7], [3.88, 12.12, 25.06], [1.94, 0.42, 24.41], [1.94, 13.63, 24.04], [3.89, 15.43, 23.01], [3.88, 13.04, 22.9], [1.94, 1.27, 22.21], [1.94, 14.31, 21.49], [3.89, 15.27, 20.38], [3.89, 12.79, 20.68], [1.94, 15.48, 18.55], [1.95, 12.7, 19.13], [3.89, 13.83, 18.42], [0.01, 11.34, 18.83], [1.94, 10.86, 31.38], [1.94, 8.43, 30.93], [3.88, 10.09, 30.26], [3.88, 7.69, 29.95], [1.94, 11.7, 29.12], [1.94, 9.15, 28.55], [3.88, 10.46, 27.93], [3.88, 7.64, 27.58], [1.94, 11.05, 26.7], [1.94, 8.19, 26.35], [3.88, 9.53, 25.7], [3.88, 6.94, 25.06], [1.94, 10.78, 24.41], [1.94, 8.45, 24.04], [3.88, 10.25, 23.23], [3.88, 7.84, 22.85], [1.94, 11.66, 22.11], [1.9, 9.07, 21.72], [3.87, 10.26, 20.93], [3.75, 7.76, 20.54], [1.95, 10.13, 19.49], [1.94, 7.67, 18.77], [3.9, 9.04, 18.52], [0.01, 6.25, 18.48]], "largest_force_eV_per_A": 0.029}, "notes_on_the_results": {"warnings": ["The joined cell has rearranged, moving an atom of Ni in Ni₂Ge by 1.4 Å, and another search could end elsewhere."]}, "run_times": ["structure search with the learned potential PET-MAD and D3 (120 atoms): 318 s on 16 vCPUs (AMD EPYC).", "r²SCAN+rVV10 relaxation of a slab in our DFT code, 7 runs (48 to 120 atoms): 60 to 880 s each on 16 vCPUs (Intel Xeon).", "r²SCAN+rVV10 single point of a slab in our DFT code, 7 runs (48 to 120 atoms): 47 to 638 s each on 16 vCPUs (Intel Xeon)."]}